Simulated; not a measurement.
{"series": "Zn in place of the Ga on the dangling bonds in a stack of SiO₂ on the polar faces of GaN", "what_changes": "the site", "about": "These values are gathered from the members' own records, and the series may have further members that aren't given here. A pair of members is compared in the methods that have both. The methods disagree on it if two put it in opposite orders, each by more than any stated margin, and it's otherwise too close to tell if one is within that margin. Signs are counted likewise. A percentage is null where the mean size is within the margin. Agreement between methods doesn't show that they're right.", "quantities": [{"quantity": "the energy that passivation takes up, in eV, with atoms exchanged with their elements and the Fermi level at mid-gap in GaN", "methods_and_checks": ["Plane-wave PAW DFT, with waves that fade out about a cutoff of 510 eV and end at 561, the one k-point (¼, ¼, ¼) and 0.01 eV of Gaussian smearing. The meta-GGA r²SCAN and the screened hybrid HSE06 each relaxed all the atoms, at a fixed lattice. The learned potential PET-MAD proposed the forms. Each defect is in its lowest held charge, and a group such as OH is whole unless a note says otherwise. A layer's band edges are calculated apart, in the same functional on a k-mesh, and lined up by the potential at its inner atoms. They are the bulk material's, and lack a thin layer's confinement, though a monolayer's are those of the lone sheet. A crystal's have r²SCAN's shift from spin–orbit coupling, which nothing else has, and a glass's lie in the tails of its bands. Against 10 measured activation energies of H₂'s reaction with dangling bonds and of the H's loss, with zero-point terms, HSE06 was 0.35 eV off on average (16% of their size). That missed our marks, but beat predicting no change between like cases. The others' mean misses were: HISS 0.36 eV (17%), r²SCAN 0.39 eV (18%). At the Si and Ge of a channel, its barriers counted from H₂ in the gas were on average 0.33 eV too low (21%), and its energies to free an H atom 0.48 eV too high (18%). Some of the measured barriers count from H₂ dissolved in the oxide, which could move that first error by 0.1 eV (6%) either way. Those are all in Si, SiGe, SiC or SiO₂, and no other material's, passivant's or step's energy was checked. r²SCAN's anharmonic X–H stretches were on average 2.6% from 12 measured ones, some of them on free surfaces. That failed our check, as it did no better between like cases than predicting no change. Against 10 measured levels of dangling bonds at Si and SiC under SiO₂, HSE06 was 0.58 eV off on average (28% of the gap). That failed our check, as it did no better between like cases than predicting no change. On Si its +1/0 levels were on average 0.31 eV too low (28%), and its 0/−1 levels 0.13 eV too high (12%). On SiC those of a C adatom over a second-layer C, which may not be the measured centre, were 2.01 eV too high (62%). On the hollow site, which was tried afterwards, its +1/0 level was 0.43 eV too low (13%), and its 0/−1 level 0.92 eV too high (28%). Against 46 measured levels of main-group defects in bulk crystals, placed in the middle of such stacks' channels, HSE06 gave a value for 43, and was 0.13 eV off on average (7% of the gap). That missed our marks, but beat predicting no change between like cases. Against 24 measured levels of transition metals placed likewise, HSE06 was 0.18 eV off on average (13% of the gap). That passed our check. Against 9 measured levels in insulators, which are less surely assigned, HSE06 gave a value for 7, and was 0.54 eV off on average (8% of the insulator's calculated gap), mostly too low. That missed our marks, but beat predicting no change between like cases. Against 36 measured valence offsets at insulators, HSE06 was 0.73 eV off on average (36% of their size), mostly too low. That missed our marks, but beat predicting no change between like cases. HSE06's isotropic hyperfine couplings were a median of 22% from 9 measured ones. That missed our marks, but beat predicting no change between like cases. For SiO₂ on the polar faces of GaN, the HSE06 barrier for holes from GaN into amorphous SiO₂, at its (0001) face, is 1.16 eV (53%) under the median of 4 laboratories' measurements, which span 1.4 eV. For SiO₂ on the polar faces of GaN, the HSE06 barrier for holes from GaN into amorphous SiO₂, at its (000-1) face, is 1.60 eV (60%) under the median of 2 laboratories' measurements, which span 1.1 eV. For SiO₂ on the polar faces of GaN, the HSE06 barrier for electrons from GaN into amorphous SiO₂, at its (0001) face, is 0.31 eV (11%) over one laboratory's measurement. For SiO₂ on the polar faces of GaN, the HSE06 barrier for electrons from GaN into amorphous SiO₂, at its (000-1) face, is 1.10 eV (52%) over one laboratory's measurement."], "members": [{"member": "a dangling bond on Ga, backed by three N, at H155, 0.7 Å into the GaN from interface 1, the Ga face, (0001), of GaN under SiO₂", "note": "At mid-gap HSE06 has the charge +1 when bare, and 0 with the passivant.", "HSE06": 0.63, "HISS": 0.53, "r²SCAN": 0.52}, {"member": "a dangling bond on Ga, backed by three N, at H156, 0.6 Å into the GaN from interface 1, the Ga face, (0001), of GaN under SiO₂", "note": "At mid-gap HSE06 has the charge +1 when bare, and 0 with the passivant.", "HSE06": 0.66, "HISS": 0.63, "r²SCAN": 0.52}], "agreement": {"margin": 0.05, "all methods": {"on_each_member's_sign": {"agree": 2, "disagree": 0}, "on_each_pair's_order": {"agree": 0, "disagree": 0, "too_close_to_tell": 1}}, "HISS against HSE06": {"on_each_member's_sign": {"agree": 2, "disagree": 0}, "on_each_pair's_order": {"agree": 0, "disagree": 0, "too_close_to_tell": 1}, "mean_difference": -0.065, "mean_absolute_difference_as_percent_of_the_mean_size": 10.1, "mean_absolute_difference_in_changes_between_members_as_percent_of_their_mean_size": null}, "r²SCAN against HSE06": {"on_each_member's_sign": {"agree": 2, "disagree": 0}, "on_each_pair's_order": {"agree": 0, "disagree": 0, "too_close_to_tell": 1}, "mean_difference": -0.125, "mean_absolute_difference_as_percent_of_the_mean_size": 19.4, "mean_absolute_difference_in_changes_between_members_as_percent_of_their_mean_size": null}}}]}